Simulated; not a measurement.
{"formula": "Zr4Ir3", "space_group": "R-3m", "property": "Bader charges", "method": {"name": "r²SCAN, with Bader's analysis of the density", "program": "our DFT code", "known_error": "In our tests on over 100 crystals, our DFT code's and VASP's mean charges of an element differed by 0.01 e in the median, and by about 0.3 e at most, in perchlorates, where our DFT code's match a calculation with all the electrons."}, "notes": ["Sites are numbered by element in the order of the structure's list, and are given only where an element's atoms differ by 0.05 e or more.", "A Bader charge is not an oxidation state: in a salt it's usually smaller, and in an alloy it also counts how the atoms share the space.", "Our own script averages the atoms' charges, and gives any maximum of the density on a bond between two like atoms of a non-metal or metalloid to those atoms.", "Electrons between the atoms, as in an electride, count as an atom's unless the density has a maximum there.", "The values leave out spin–orbit coupling."], "values": {"mean_charges_e": {"Zr": 1.61, "Ir": -2.15}, "charges_of_unlike_sites_e": {"Zr1": 1.54, "Zr2": 1.68, "Ir1": -1.72, "Ir2": -2.36}, "mean_basin_volumes_Å3": {"Zr": 14.3, "Ir": 26.7}}, "structure": {"cell": {"a": 4.604, "c": 22.404}, "sites": [["Zr", "6c", 0, 0, 0.1278], ["Zr", "6c", 0, 0, 0.3785], ["Ir", "3a", 0, 0, 0], ["Ir", "6c", 0, 0, 0.2514]], "relaxed_in": "r²SCAN", "starting_structure": "a calculated one from the Alexandria database"}, "ground_state": {"method": "r²SCAN", "program": "our DFT code", "energy_above_hull_meV_per_atom": 66, "magnetic_order": "none"}, "run_times": {"this_property": ["Our DFT code, r²SCAN single point with Bader charges (7 atoms, 864 k-points): 15 s on 4 vCPUs (AMD EPYC)."]}}